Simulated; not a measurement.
{"defect": "N in place of Ge", "passivant": "H", "place": "4.0 Å into the Ge from interface 1, Ge(001) under GeO₂", "stack": "GeO₂ on Ge(001)", "series": ["H beside an impurity on one Ge site of Ge (at Ge74) in a stack of GeO₂ on Ge(001), by the impurity"], "model": "The clean cell has 193 atoms and is 11.4 × 11.4 Å in the plane. It repeats 18 Å of Ge and 11 Å of amorphous GeO₂, with no vacuum. In the plane the Ge has r²SCAN's lattice constant (a = 5.677 Å). The film is one small, fully bonded network of about 3.6 g/cm³, which stands in for the glass. The channel's atoms with one, two and three bonds to O number 4, 4 and 0 at interface 1, and 1, 4 and 3 at interface 2. The cell is one of 48 networks that were annealed by switching bonds under a model of springs, with six H atoms on chosen sorts of site. The learned potential PET-MAD relaxed the lowest, and r²SCAN chose among eight for a low energy, a clean gap, a small field in the channel and a usual density. The cell was aged until 47 anneals and pushes with PET-MAD proposed nothing that r²SCAN put 0.01 eV lower. r²SCAN then relaxed its atoms and its period. A real interface has many local structures, and this is only one.", "method": "Plane-wave PAW DFT in our DFT code, with waves that fade out about a cutoff of 510 eV and end at 561, the one k-point (¼, ¼, ¼) and 0.01 eV of Gaussian smearing. The meta-GGA r²SCAN and the screened hybrid HSE06 each relaxed all the atoms, at a fixed lattice. The learned potential PET-MAD, which knows no charge, relaxed 48 starts of the bare defect and 80 with the passivant, and proposed their forms. Rough neutral single points, and then the relaxed states' orbitals, suggested which charges could be stable with the Fermi level between about -0.3 and 1.1 eV on HSE06's scale below. No charge past ±4 was tried, nor past ±2 in a cell that differs from the clean one only by an O atom or an added H. r²SCAN relaxed the likeliest forms, and any that were built by rule, with the charge +1, 0 or −1 when bare and 0, −1, −2, −3 or −4 with the passivant. In each charge that the bare defect or the passivated one held, it also relaxed any new form among the lowest two that another learned potential found from those forms and 32 or more distortions. For the bare and the passivated defect that search had two rounds, whose starts and forms are counted together, repeats included. The second had more and other distortions, and handed up to twice as many forms to r²SCAN. HSE06 relaxed the lowest of them, and further starts. Each charge's lowest state was then solved again with a free spin and a search for lower electronic states. A charge counts only if it stays at the defect, and its periodic images are removed by this study's own solution of Komsa and Pasquarello's model for layered dielectrics. The single points are only of the charges that HSE06 holds. So small a cell can't show a shallow level. A layer's band edges are calculated apart, in the same functional on a k-mesh, and lined up by the potential at its inner atoms. They are the bulk material's, and lack a thin layer's confinement, though a monolayer's are those of the lone sheet. A crystal's have r²SCAN's shift from spin–orbit coupling, which nothing else has, and a glass's lie in the tails of its bands. No energy has vibrations or temperature.", "known_errors": "Against 10 measured activation energies of H₂'s reaction with dangling bonds and of the H's loss, with zero-point terms, HSE06 was 0.35 eV off on average (16% of their size). That missed our marks, but beat predicting no change between like cases. The others' mean misses were: HISS 0.36 eV (17%), r²SCAN 0.39 eV (18%). At the Si and Ge of a channel, its barriers counted from H₂ in the gas were on average 0.33 eV too low (21%), and its energies to free an H atom 0.48 eV too high (18%). Some of the measured barriers count from H₂ dissolved in the oxide, which could move that first error by 0.1 eV (6%) either way. Those are all in Si, SiGe, SiC or SiO₂, and no other material's, passivant's or step's energy was checked. r²SCAN's anharmonic X–H stretches were on average 2.6% from 12 measured ones, some of them on free surfaces. That failed our check, as it did no better between like cases than predicting no change. Against 10 measured levels of dangling bonds at Si and SiC under SiO₂, HSE06 was 0.58 eV off on average (28% of the gap). That failed our check, as it did no better between like cases than predicting no change. On Si its +1/0 levels were on average 0.31 eV too low (28%), and its 0/−1 levels 0.13 eV too high (12%). On SiC those of a C adatom over a second-layer C, which may not be the measured centre, were 2.01 eV too high (62%). Against 46 measured levels of main-group defects in bulk crystals, placed in the middle of such stacks' channels, HSE06 gave a value for 43, and was 0.13 eV off on average (7% of the gap). That missed our marks, but beat predicting no change between like cases. Against 24 measured levels of transition metals placed likewise, HSE06 was 0.18 eV off on average (13% of the gap). That passed our check. Against 9 measured levels in insulators, which are less surely assigned, HSE06 gave a value for 7, and was 0.54 eV off on average (8% of the insulator's calculated gap), mostly too low. That missed our marks, but beat predicting no change between like cases. Against 36 measured valence offsets at insulators, HSE06 was 0.73 eV off on average (36% of their size), mostly too low. That missed our marks, but beat predicting no change between like cases. HSE06's isotropic hyperfine couplings were a median of 22% from 9 measured ones. That missed our marks, but beat predicting no change between like cases. This stack's HSE06 barrier for holes from Ge into amorphous GeO₂, as a mean over its interfaces, is 0.64 eV (16%) under the median of 3 laboratories' measurements, which span 0.9 eV. A 4×4 k-mesh moved r²SCAN's formation energies of seven defects by up to 0.03 eV (about 1%) in a stack on Si that is 12 Å wide, and a Si vacancy's by 0.18 eV (about 5%) in one of 11 Å. The search for forms had one round unless the method says two, and it can miss a lower one, above all in a glass. After one round, a harder search put some charge over 0.1 eV lower in r²SCAN in 18 of 70 random defects, by 0.55 eV on average (19% of those formation energies) and up to 1.3. After two, a third round did so in 8 of 50 others, by 0.47 eV on average (23% of those formation energies) and up to 1.0. A state with fewer than two unpaired electrons had our DFT code's light search for lower electronic states, and its standard one lowered none of 180 such states. In 139 defects, VASP's r²SCAN levels on the same structures differed by 0.02 eV on average (0.8% of the first layer's HSE06 gap). In 73 cases drawn at random, a wider search from another seed found a passivated form over 0.1 eV lower in r²SCAN for 21, by up to 3.44 eV (74% of its binding energy). In 69 cases, VASP's r²SCAN binding energy on the same structures differed by 0.03 eV on average (0.5%).", "notes": ["The lone interstitial: In HSE06's charge +1 it brings the new bonds Ge50–H194 and Ge58–H194. In HSE06's charge −1 it brings the new bond Ge58–H194.", "Bare: At a level outside the gap of Ge, one of the two charges would in time give its carrier to those bands. It stays at the defect here, since this thin cell's gap is wider or its own atoms hold it.", "With the passivant: In HSE06's charge −1 the unpaired carrier is diffuse, with 56% of its spin near the defect and at most 14% on any atom, and the level 0/−1 lies near or past a band edge. So that may be a shallow state which this small cell confines, and whose depth it can't give."], "conventions": "Edges, levels and orbitals count from each functional's own valence edge of Ge, where that layer comes nearest to the bare defect, though a lone interstitial inside that layer counts from the edge at its own place. A built-in field makes that edge vary with depth, which moves any energy that changes the charge. A binding energy is what it takes to remove the passivant, and a reaction energy is negative where passivation gives energy off. An energy at an edge or at mid-gap has the Fermi level there in Ge, and each defect in its lowest held charge. Atoms keep their numbers in the clean stack, added ones follow those, and z runs across the layers. Each near atom is at its periodic image nearest the defect, so a bond may cross the cell's edge. An IAO charge is an atom's charge in our DFT code's intrinsic atomic orbitals.", "band_edges_eV": {"HSE06": {"Ge": {"valence": 0.0, "conduction": 0.67}, "amorphous GeO₂": {"valence": -3.54, "conduction": 1.65}}, "HISS": {"Ge": {"valence": 0.0, "conduction": 0.93}, "amorphous GeO₂": {"valence": -4.04, "conduction": 2.25}}, "TASK": {"Ge": {"valence": 0.0, "conduction": 0.73}, "amorphous GeO₂": {"valence": -3.12, "conduction": 2.12}}, "r²SCAN": {"Ge": {"valence": 0.0, "conduction": 0.26}, "amorphous GeO₂": {"valence": -2.87, "conduction": 1.07}}, "G₀W₀ from HSE06, in the bulk crystal, on HSE06's scale, with no like correction to the defect's levels": {"known_error": "G₀W₀'s edges aren't shown to be better than the hybrids'.", "Ge": {"valence": -0.51, "conduction": 0.27}}}, "binding_energy_eV": {"against a free H atom": {"with both in charge 0": {"HSE06": 3.17, "HISS": 3.2, "r²SCAN": 3.17}, "with both in charge −1": {"HSE06": 2.58, "HISS": 2.57, "r²SCAN": 2.7}, "at the valence edge": {"HSE06": 3.17, "HISS": 3.2, "r²SCAN": 3.03}, "at mid-gap": {"HSE06": 2.87, "HISS": 2.99, "r²SCAN": 2.9}, "at the conduction edge": {"HSE06": 2.75, "HISS": 2.84, "r²SCAN": 2.77}}, "against interstitial H, as found at one place 6.3 Å into the Ge": {"at the valence edge, where HSE06 gives that the charge +1": {"HSE06": 2.17, "r²SCAN": 2.08}, "at mid-gap, where HSE06 gives that the charge −1": {"HSE06": 2.2, "r²SCAN": 2.08}, "at the conduction edge, where HSE06 gives that the charge −1": {"HSE06": 1.75, "r²SCAN": 1.88}}}, "reaction_energy_at_mid-gap_eV": {"exchanging atoms with H₂ molecules": {"HSE06": -0.6, "HISS": -0.73, "r²SCAN": -0.57}}, "effect on the gap of Ge": {"bare, it has a deep level in the gap; with the passivant, it has a deep level in the gap": ["HSE06", "HISS"], "bare, it has the charge −1 across the gap, as a fixed charge or an ionised acceptor; with the passivant, it has a deep level in the gap": ["TASK"], "bare, it has the charge −1 across the gap, as a fixed charge or an ionised acceptor; with the passivant, it is neutral across the gap": ["r²SCAN"]}, "lowest_held_charges_as_the_Fermi_level_rises_through_that_gap": {"bare": {"HSE06": ["0", "−1"], "HISS": ["0", "−1"], "TASK": ["−1"], "r²SCAN": ["−1"]}, "passivated": {"HSE06": ["0", "−2"], "HISS": ["0", "−2"], "TASK": ["0", "−2"], "r²SCAN": ["0"]}}, "charge_transition_levels_eV": {"bare": {"+1/0": {"HSE06": -0.38, "HISS": -0.31, "TASK": -0.61}, "0/−1": {"HSE06": 0.03, "HISS": 0.26, "TASK": -0.06, "r²SCAN": -0.14}}, "passivated": {"0/−1, which are never the lowest together in HSE06": {"HSE06": 0.62, "HISS": 0.89, "TASK": 0.56, "r²SCAN": 0.33}, "0/−2": {"HSE06": 0.56, "HISS": 0.77, "TASK": 0.38, "r²SCAN": 0.3}, "−1/−2, which are never the lowest together in HSE06": {"HSE06": 0.49, "HISS": 0.66, "TASK": 0.19, "r²SCAN": 0.28}}}, "agreement_of_the_functionals": {"spread_of_the_binding_energy_at_mid-gap": "0.12 eV, or 4% of HSE06's binding energy", "all_give_the_reaction_with_the_elements_one_sign": true}, "bare_at_mid-gap_in_HSE06": [{"charge": "−1", "net_spin_moment_mu_B": 0, "atoms": [{"atom": "N194", "bonds_angstrom": {"Ge65": 1.914, "Ge68": 1.921, "Ge82": 1.935}, "bond_angles_degrees": [116.2, 120.5, 121.9], "iao_charge": -0.84}], "new_bonds_angstrom": {"Ge65–N194": 1.91, "Ge68–N194": 1.92, "Ge82–N194": 1.93}, "largest_move_of_a_host_atom_angstrom": {"within 5 Å": 0.76, "beyond": 0.44}, "included_correction_for_periodic_images_eV": 0.03}], "passivated_in_HSE06": [{"charge": "0", "net_spin_moment_mu_B": 0, "atoms": [{"atom": "N194", "bonds_angstrom": {"H195": 1.042, "Ge65": 2.058, "Ge68": 2.07, "Ge82": 2.073}, "bond_angles_degrees": [96.3, 99.9, 101.2, 115.0, 118.7, 118.8], "iao_charge": -0.72}, {"atom": "H195", "bonds_angstrom": {"N194": 1.042}, "iao_charge": 0.27}], "new_bonds_angstrom": {"Ge65–N194": 2.06, "Ge68–N194": 2.07, "Ge82–N194": 2.07, "N194–H195": 1.04}, "largest_move_of_a_host_atom_angstrom": {"within 5 Å": 0.65, "beyond": 0.37}, "included_correction_for_periodic_images_eV": -0.01, "near_atoms_angstrom": {"N194": [0.3, 0.3, -0.31], "H195": [-0.3, -0.3, 0.31], "Ge82": [1.33, 1.26, 1.21], "Ge65": [-1.13, 1.35, -1.35], "Ge68": [1.36, -1.18, -1.29], "Ge83": [-1.39, -1.44, 1.85], "Ge73": [-2.7, 2.67, 0.05], "Ge93": [2.73, -0.18, 2.67], "Ge57": [-2.72, -0.04, -2.7], "Ge60": [0.0, -2.72, -2.73], "Ge79": [2.69, -2.81, 0.15], "Ge75": [-2.74, -2.83, 0.22], "Ge61": [2.84, 0.06, -2.81], "Ge77": [2.86, 2.81, 0.01], "Ge58": [0.1, 2.89, -2.8], "Ge90": [0.21, 3.04, 2.68], "Ge92": [-0.22, -3.01, 3.32], "Ge89": [-3.49, -0.6, 2.77], "Ge50": [1.44, 1.44, -4.24]}}, {"charge": "−1", "net_spin_moment_mu_B": 1, "atoms": [{"atom": "N194", "bonds_angstrom": {"H195": 1.038, "Ge65": 2.031, "Ge82": 2.042, "Ge68": 2.149}, "bond_angles_degrees": [95.7, 97.0, 100.4, 114.5, 119.0, 121.1], "iao_charge": -0.74}, {"atom": "H195", "bonds_angstrom": {"N194": 1.038}, "iao_charge": 0.27}], "new_bonds_angstrom": {"Ge65–N194": 2.03, "Ge68–N194": 2.15, "Ge82–N194": 2.04, "N194–H195": 1.04}, "largest_move_of_a_host_atom_angstrom": {"within 5 Å": 0.58, "beyond": 0.29}, "hirshfeld_spins": {"Ge68": 0.14, "Ge65": 0.07, "Ge79": 0.07, "N194": 0.06}, "hyperfine_couplings_MHz": [{"atom": "Ge68", "isotope": "Ge-73", "isotropic": -190.2, "principal_values": [-199.0, -186.4, -185.1]}, {"atom": "N194", "isotope": "N-14", "isotropic": 110.4, "principal_values": [107.8, 109.5, 113.9]}, {"atom": "Ge65", "isotope": "Ge-73", "isotropic": -79.5, "principal_values": [-84.2, -77.6, -76.6]}, {"atom": "Ge73", "isotope": "Ge-73", "isotropic": -56.0, "principal_values": [-58.3, -55.6, -54.0]}], "localised_orbitals": [{"eV": 0.54, "spin": "up", "filling": 1.0, "share_on_the_near_atoms": 0.52, "largest_shares": {"Ge68": 0.12, "Ge65": 0.06, "N194": 0.06, "Ge79": 0.06}}], "included_correction_for_periodic_images_eV": 0.03}, {"charge": "−2", "net_spin_moment_mu_B": 0, "atoms": [{"atom": "N194", "bonds_angstrom": {"H195": 1.026, "Ge65": 1.869, "Ge68": 1.87}, "bond_angles_degrees": [107.0, 107.1, 138.0], "iao_charge": -0.87}, {"atom": "H195", "bonds_angstrom": {"N194": 1.026}, "iao_charge": 0.27}], "new_bonds_angstrom": {"Ge65–N194": 1.87, "Ge68–N194": 1.87, "N194–H195": 1.03}, "largest_move_of_a_host_atom_angstrom": {"within 5 Å": 0.31, "beyond": 0.32}, "included_correction_for_periodic_images_eV": 0.12}], "hydrogen's_vibrations_in_r²SCAN": {"charge": "0", "stretches_with_only_that_bond's_atoms_moving_per_cm": [{"bond": "N194–H195", "length_angstrom": 1.045, "with_H": {"harmonic": 2890, "anharmonic_fundamental": 2515}, "with_D": {"harmonic": 2112, "anharmonic_fundamental": 1918}}], "harmonic_modes_of_its_H_with_all_other_atoms_held_per_cm": [1048, 1069, 2793], "their_zero_point_energy_eV": {"H": 0.304, "D": 0.215}}, "higher_forms_with_the_passivant": {"charge 0": {"r²SCAN": [{"eV_higher": 0.26, "net_spin_moment_mu_B": 0, "new_bonds_angstrom": {"Ge82–N194": 1.91, "Ge83–N194": 1.9, "N194–H195": 1.02}}, {"eV_higher": 0.34, "net_spin_moment_mu_B": 0, "new_bonds_angstrom": {"Ge68–N194": 2.17, "Ge82–N194": 2.06, "Ge83–N194": 2.12, "N194–H195": 1.05}}, {"eV_higher": 0.38, "net_spin_moment_mu_B": 0, "new_bonds_angstrom": {"Ge65–N194": 2.1, "Ge68–N194": 2.11, "Ge82–N194": 2.08, "N194–H195": 1.03}}, {"eV_higher": 0.54, "net_spin_moment_mu_B": 0, "new_bonds_angstrom": {"Ge65–N194": 2.07, "Ge68–N194": 2.08, "Ge83–N194": 2.17, "N194–H195": 1.05}}, {"eV_higher": 0.66, "net_spin_moment_mu_B": 2, "new_bonds_angstrom": {"Ge65–N194": 1.91, "Ge82–N194": 1.91, "N194–H195": 1.03}}, {"eV_higher": 0.7, "net_spin_moment_mu_B": 0, "new_bonds_angstrom": {"Ge65–H195": 1.53, "Ge68–N194": 1.96, "Ge82–N194": 1.97, "Ge83–N194": 1.96}}, {"eV_higher": 0.75, "net_spin_moment_mu_B": 0, "new_bonds_angstrom": {"Ge77–N194": 1.91, "Ge82–N194": 1.88, "N194–H195": 1.02}, "broken_bonds_angstrom": {"Ge77–Ge82": 3.5}}]}, "charge −1": {"HSE06": [{"eV_higher": 0.06, "net_spin_moment_mu_B": 1, "new_bonds_angstrom": {"Ge65–N194": 1.89, "Ge68–N194": 1.89, "N194–H195": 1.02}}, {"eV_higher": 0.16, "net_spin_moment_mu_B": 1, "new_bonds_angstrom": {"Ge65–N194": 1.89, "Ge68–N194": 1.89, "N194–H195": 1.03}}], "r²SCAN": [{"eV_higher": 0.06, "net_spin_moment_mu_B": 1, "new_bonds_angstrom": {"Ge65–N194": 1.9, "Ge68–N194": 1.9, "N194–H195": 1.03}}, {"eV_higher": 0.11, "net_spin_moment_mu_B": 1, "new_bonds_angstrom": {"Ge82–N194": 1.9, "Ge83–N194": 1.89, "N194–H195": 1.03}}, {"eV_higher": 0.24, "net_spin_moment_mu_B": 1, "new_bonds_angstrom": {"Ge65–N194": 1.91, "Ge82–N194": 1.91, "N194–H195": 1.04}}, {"eV_higher": 0.37, "net_spin_moment_mu_B": 1, "new_bonds_angstrom": {"Ge65–N194": 2.06, "Ge68–N194": 2.2, "Ge82–N194": 2.04, "N194–H195": 1.03}}, {"eV_higher": 0.63, "net_spin_moment_mu_B": 1, "new_bonds_angstrom": {"Ge77–N194": 1.9, "Ge82–N194": 1.87, "N194–H195": 1.02}, "broken_bonds_angstrom": {"Ge77–Ge82": 3.51}}, {"eV_higher": 1.89, "net_spin_moment_mu_B": 1, "new_bonds_angstrom": {"Ge61–H195": 1.75, "Ge68–N194": 1.92, "Ge68–H195": 1.69, "Ge82–N194": 1.96, "Ge83–N194": 1.92}, "broken_bonds_angstrom": {"Ge61–Ge68": 3.38}}]}, "charge −2": {"HSE06": [{"eV_higher": 0.12, "net_spin_moment_mu_B": 0, "new_bonds_angstrom": {"Ge65–N194": 1.86, "Ge82–N194": 1.87, "N194–H195": 1.02}}], "r²SCAN": [{"eV_higher": 0.14, "net_spin_moment_mu_B": 0, "new_bonds_angstrom": {"Ge65–N194": 1.87, "Ge82–N194": 1.88, "N194–H195": 1.03}}, {"eV_higher": 0.86, "net_spin_moment_mu_B": 0, "new_bonds_angstrom": {"Ge77–N194": 1.88, "Ge82–N194": 1.87, "N194–H195": 1.02}, "broken_bonds_angstrom": {"Ge77–Ge82": 3.54}}, {"eV_higher": 0.88, "net_spin_moment_mu_B": 2, "new_bonds_angstrom": {"Ge77–N194": 1.88, "Ge82–N194": 1.88, "N194–H195": 1.02}, "broken_bonds_angstrom": {"Ge77–Ge82": 3.45}}]}}, "charges_tried_and_not_held_with_the_passivant": {"r²SCAN": {"−4": "an electron lay in the stack's own empty states, wholly or in part"}}, "run_times": ["r²SCAN relaxation in our DFT code, 30 runs (193 to 194 atoms): 119 to 2,552 s each on 16 vCPUs (AMD EPYC, AMD EPYC 9755, Intel Xeon).", "search of the defect's forms with the learned potential PET-MAD, 6 runs (193 to 194 atoms): 136 to 350 s each on 16 vCPUs (AMD EPYC, Intel Xeon).", "r²SCAN single point with a search for lower states in our DFT code, 6 runs (193 to 194 atoms): 159 to 633 s each on 16 vCPUs (AMD EPYC, Intel Xeon, Intel Xeon Platinum 8488C).", "r²SCAN rough single points on the proposed forms in our DFT code, 16 runs (193 to 194 atoms): 95 to 285 s each on 16 vCPUs (AMD EPYC, AMD EPYC 9755, Intel Xeon).", "r²SCAN relaxation in our DFT code, 59 runs (193 to 194 atoms): 12 to 36 s each on one H100.", "relaxations with a learned potential, and not DFT, 18 runs (193 to 194 atoms): 4 to 15 s each on one shared H100.", "r²SCAN single point with a search for lower states in our DFT code, 6 runs (193 to 194 atoms): 16 to 21 s each on one H100.", "HSE06 relaxation in our DFT code, 5 runs (193 to 194 atoms): 317 to 1,253 s each on 32 vCPUs (AMD EPYC, AMD EPYC 9755, Intel Xeon).", "HSE06 single point with a search for lower states in our DFT code (193 atoms): 48 s on one H200.", "HSE06 relaxation in our DFT code, 13 runs (193 to 194 atoms): 18 to 55 s each on one H100.", "HSE06 single point with a search for lower states in our DFT code, 9 runs (193 to 194 atoms): 42 to 51 s each on one H100.", "HISS single point with a search for lower states in our DFT code, 6 runs (193 to 194 atoms): 59 to 84 s each on one H100.", "HISS single point with a search for lower states in our DFT code (193 atoms): 60 s on one H200.", "TASK single point with a search for lower states in our DFT code, 6 runs (193 to 194 atoms): 14 to 38 s each on one H100.", "TASK single point with a search for lower states in our DFT code (193 atoms): 150 s on 16 vCPUs (AMD EPYC).", "r²SCAN displacements of hydrogen in our DFT code (194 atoms): 1,891 s on 16 vCPUs (Intel Xeon Platinum 8259CL)."]}